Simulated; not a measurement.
{"formula": "Nb3WMo", "space_group": "C2/m", "property": "Bader charges", "method": {"name": "r²SCAN, with Bader's analysis of the density", "program": "our DFT code", "known_error": "In our tests on over 100 crystals, our DFT code's and VASP's mean charges of an element differed by 0.01 e in the median, and by about 0.3 e at most, in perchlorates, where our DFT code's match a calculation with all the electrons."}, "notes": ["Sites are numbered by element in the order of the structure's list, and are given only where an element's atoms differ by 0.05 e or more.", "A Bader charge is not an oxidation state: in a salt it's usually smaller, and in an alloy it also counts how the atoms share the space.", "Our own script averages the atoms' charges, and gives any maximum of the density on a bond between two like atoms of a non-metal or metalloid to those atoms.", "Electrons between the atoms, as in an electride, count as an atom's unless the density has a maximum there.", "The values leave out spin–orbit coupling."], "caution": "The crystal's structure or ground state is in some doubt; see the notes after the results.", "values": {"mean_charges_e": {"Nb": 0.38, "W": -0.67, "Mo": -0.47}, "charges_of_unlike_sites_e": {"Nb1": 0.34, "Nb2": 0.39, "Nb3": 0.41}, "mean_basin_volumes_Å3": {"Nb": 15.9, "W": 19.4, "Mo": 17.9}}, "structure": {"cell": {"a": 10.246, "b": 3.223, "c": 10.289, "beta": 90.86}, "sites": [["Nb", "4i", 0.1449, 0, 0.4515], ["Nb", "4i", 0.2485, 0, 0.7494], ["Nb", "4i", 0.3537, 0, 0.0478], ["W", "4i", 0.0487, 0, 0.1534], ["Mo", "4i", 0.4517, 0, 0.347]], "relaxed_in": "r²SCAN", "starting_structure": "a calculated one from the Alexandria database"}, "ground_state": {"method": "r²SCAN", "program": "our DFT code", "energy_above_hull_meV_per_atom": 20, "magnetic_order": "none"}, "notes_on_the_results": {"notes": ["The remaining notes are on the crystal's structure and ground state.", "Another structure of this formula, one from OQMD in space group C2/m too but with its atoms arranged differently, lies 16 meV per atom below the crystal."]}, "run_times": {"this_property": ["Our DFT code, r²SCAN single point with Bader charges (10 atoms, 576 k-points): 13 s on 16 vCPUs (AMD EPYC)."]}}